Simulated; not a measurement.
{"formula": "LiMg4V3O12", "space_group": "I-42d", "property": "orbital make-up of the electronic states", "method": {"name": "r²SCAN, with Löwdin's projections of the states", "program": "our DFT code", "known_error": "In our tests on 61 crystals, our DFT code and VASP agreed within 0.05 eV on a centre and 1 point on a share nine times in ten, but another choice of orbitals often changes a share by 10 to 60% of itself, and typically moves a centre by 0.1 eV, or by 0.3 for an early metal's d and 0.7 for a metal's p."}, "notes": ["Our DFT code projects the states on free atoms' orbitals, made orthogonal by Löwdin's method, and our own script averages over energy, so counts and shares are approximate.", "A shell's centre is the mean energy of the middle 80% of its filled states, over all its element's atoms, and its marks are the means around their 10% and 90% points. Its count includes its share of the bonds, so a formally empty shell has one too.", "What a shell has below the lowest energy that is counted, as in the 2s bands of N, O and F, is left out, so its count can be short.", "Energies are from the valence-band top, and states are counted down to −12 eV. A shell may have gaps between its marks, so its centre is a mean and needn't be a level. Weight in a distant band can pull a mark far out, and the centre too.", "The shares of the highest filled and the lowest empty state are means over any states that are degenerate with them. Those within 0.3 eV can differ, since a flatter band nearby can outweigh that state.", "The rest of the states lies in shells that aren't named, such as most elements' outer s, or in no orbital, as between the atoms. Most metals' empty p shells aren't projected on, so their neighbours' counts and shares take in part of that weight.", "The remaining notes are on the crystal's structure and ground state.", "In a chromate or an alkali metal's vanadate, the gap in r²SCAN can be too wide, as four were by 15 to 23% in our tests."], "structure": {"cell": {"a": 6.856, "c": 18.85}, "sites": [["Li", "4a", 0, 0, 0], ["Mg", "8c", 0, 0, 0.275], ["Mg", "8d", 0.2572, 0.25, 0.125], ["V", "4b", 0, 0, 0.5], ["V", "8d", 0.851, 0.25, 0.125], ["O", "16e", 0.0103, 0.2117, 0.1942], ["O", "16e", 0.042, 0.2284, 0.3517], ["O", "16e", 0.0524, 0.2093, 0.5455]], "relaxed_in": "r²SCAN", "starting_structure": "a measured one from the Crystallography Open Database"}, "values": {"filled_shells": {"V 3d": {"electrons_per_atom": 2.9, "centre_eV": -3.06, "lower_mark_eV": -4.1, "upper_mark_eV": -1.8}, "O 2p": {"electrons_per_atom": 5.0, "centre_eV": -1.96, "lower_mark_eV": -3.8, "upper_mark_eV": -0.3}}, "shares_within_0.3_eV_of_the_valence_band_top_percent": {"O 2p": 97, "V 3d": 2, "the rest": 1}, "shares_within_0.3_eV_of_the_conduction_band_bottom_percent": {"V 3d": 71, "O 2p": 24, "the rest": 5}, "shares_of_the_highest_filled_state_percent": {"O 2p": 97, "V 3d": 2, "the rest": 1}, "shares_of_the_lowest_empty_state_percent": {"V 3d": 73, "O 2p": 21, "the rest": 6}}, "ground_state": {"method": "r²SCAN", "program": "our DFT code", "energy_above_hull_meV_per_atom": 5, "magnetic_order": "none"}, "run_times": {"this_property": ["Our DFT code, r²SCAN single point with density of states (40 atoms, 4×4×4 k-mesh, 9×9×9 k-mesh for the density of states): 2.0 min on 16 vCPUs (AMD EPYC)."]}}